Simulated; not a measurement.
{"formula": "SrMg2PtSi", "space_group": "I4mm", "property": "orbital make-up of the electronic states", "method": {"name": "r²SCAN, with Löwdin's projections of the states", "program": "our DFT code", "known_error": "In our tests on 61 crystals, our DFT code and VASP agreed within 0.05 eV on a centre and 1 point on a share nine times in ten, but another choice of orbitals often changes a share by 10 to 60% of itself, and typically moves a centre by 0.1 eV, or by 0.3 for an early metal's d and 0.7 for a metal's p."}, "notes": ["Our DFT code projects the states on free atoms' orbitals, made orthogonal by Löwdin's method, and our own script averages over energy, so counts and shares are approximate.", "A shell's centre is the mean energy of the middle 80% of its filled states, over all its element's atoms, and its marks are the means around their 10% and 90% points. Its count includes its share of the bonds, so a formally empty shell has one too.", "Energies are from the Fermi level, and states are counted down to −12 eV, or −17 for Si 3p. A shell may have gaps between its marks, so its centre is a mean and needn't be a level. Weight in a distant band can pull a mark far out, and the centre too.", "Densities of states are of both spins, and are converged to about 5%, except beside narrow peaks and in dips. Those at the Fermi level are averaged over about 0.1 eV, so beside a steep edge they take in its tail.", "The rest of the states lies in shells that aren't named, such as most elements' outer s, or in no orbital, as between the atoms. Most metals' empty p shells aren't projected on, so their neighbours' counts and shares take in part of that weight.", "The empty d shell of Sr is projected on for the shares, and not for the counts.", "The d shell of Sr is wide enough to take in part of the neighbours' states, so its weight at the Fermi level can be too high.", "These states are calculated without spin–orbit coupling, which would split Pt 5d."], "values": {"filled_shells": {"Pt 5d": {"electrons_per_atom": 9.4, "centre_eV": -3.14, "lower_mark_eV": -3.9, "upper_mark_eV": -2.1}, "Si 3p": {"electrons_per_atom": 4.0, "centre_eV": -2.06, "lower_mark_eV": -4.5, "upper_mark_eV": -0.4}}, "states_at_the_fermi_level_per_eV_per_atom": 0.35, "mean_states_per_eV_per_atom_in_ranges_from_the_fermi_level": {"−1.5 to 0 eV": 0.48, "−0.3 to 0 eV": 0.41, "0 to 0.3 eV": 0.31, "0 to 1.5 eV": 0.34}, "shares_at_the_fermi_level_percent": {"Si 3p": 34, "Sr 4d": 23, "Pt 5d": 11, "the rest": 33}, "states_at_the_fermi_level_per_eV_per_atom_of_its_element": {"Sr 4d": 0.4, "Pt 5d": 0.19, "Si 3p": 0.59}}, "structure": {"cell": {"a": 4.459, "c": 11.138}, "sites": [["Sr", "2a", 0, 0, 0], ["Mg", "4b", 0, 0.5, 0.2469], ["Pt", "2a", 0, 0, 0.387], ["Si", "2a", 0, 0, 0.5998]], "relaxed_in": "r²SCAN", "starting_structure": "a calculated one from the Open Quantum Materials Database"}, "ground_state": {"method": "r²SCAN", "program": "our DFT code", "energy_above_hull_meV_per_atom": 68, "magnetic_order": "none"}, "notes_on_the_results": {"notes": ["Within 1.5 eV of the Fermi level the density of states, per eV and atom and averaged over about 0.1 eV, is highest (0.70) at −0.90 eV. It stays above half of that from −1.13 to +0.03 eV. Within 1.5 eV of the Fermi level it is lowest (0.30) at +0.15 eV."]}, "run_times": {"this_property": ["Our DFT code, r²SCAN single point with density of states, 2 runs (5 atoms, 9×9×9 k-mesh, 16×16×16 k-mesh for the density of states): 47 to 50 s each on 4 vCPUs (AMD EPYC).", "Of these, the runs added for the analysis of the shells (methods run: r²SCAN) used 3.3 vCPU-minutes.", "Of these, the runs added for the analysis of the Fermi level (methods run: r²SCAN) used 3.1 vCPU-minutes.", "A calculation may also rest on runs that weren't added for it."]}}